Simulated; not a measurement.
{"formula": "TaNbMo2B4", "space_group": "Amm2", "property": "orbital make-up of the electronic states", "method": {"name": "r²SCAN, with Löwdin's projections of the states", "program": "our DFT code", "known_error": "In our tests on 61 crystals, our DFT code and VASP agreed within 0.05 eV on a centre and 1 point on a share nine times in ten, but another choice of orbitals often changes a share by 10 to 60% of itself, and typically moves a centre by 0.1 eV, or by 0.3 for an early metal's d and 0.7 for a metal's p."}, "notes": ["Our DFT code projects the states on free atoms' orbitals, made orthogonal by Löwdin's method, and our own script averages over energy, so counts and shares are approximate.", "A shell's centre is the mean energy of the middle 80% of its filled states, over all its element's atoms, and its marks are the means around their 10% and 90% points. Its count includes its share of the bonds, so a formally empty shell has one too.", "Energies are from the Fermi level, and states are counted down to −17 eV. A shell may have gaps between its marks, so its centre is a mean and needn't be a level. Weight in a distant band can pull a mark far out, and the centre too.", "Densities of states are of both spins, and are converged to about 5%, except beside narrow peaks and in dips. Those at the Fermi level are averaged over about 0.1 eV, so beside a steep edge they take in its tail.", "The rest of the states lies in shells that aren't named, such as most elements' outer s, or in no orbital, as between the atoms. Most metals' empty p shells aren't projected on, so their neighbours' counts and shares take in part of that weight.", "These states are calculated without spin–orbit coupling, which would split Ta 5d."], "values": {"filled_shells": {"Ta 5d": {"electrons_per_atom": 3.9, "centre_eV": -3.82, "lower_mark_eV": -8.1, "upper_mark_eV": -1.1}, "Nb 4d": {"electrons_per_atom": 4.1, "centre_eV": -3.68, "lower_mark_eV": -7.9, "upper_mark_eV": -1.0}, "Mo 4d": {"electrons_per_atom": 5.1, "centre_eV": -3.58, "lower_mark_eV": -7.3, "upper_mark_eV": -1.0}, "B 2p": {"electrons_per_atom": 2.5, "centre_eV": -5.13, "lower_mark_eV": -9.2, "upper_mark_eV": -2.6}}, "states_at_the_fermi_level_per_eV_per_atom": 0.39, "mean_states_per_eV_per_atom_in_ranges_from_the_fermi_level": {"−1.5 to 0 eV": 0.24, "−0.3 to 0 eV": 0.34, "0 to 0.3 eV": 0.38, "0 to 1.5 eV": 0.42}, "shares_at_the_fermi_level_percent": {"Mo 4d": 45, "Nb 4d": 22, "Ta 5d": 17, "B 2p": 13, "the rest": 3}, "states_at_the_fermi_level_per_eV_per_atom_of_its_element": {"Ta 5d": 0.53, "Nb 4d": 0.67, "Mo 4d": 0.69, "B 2p": 0.098}}, "structure": {"cell": {"a": 6.237, "b": 3.226, "c": 8.579}, "sites": [["Ta", "2a", 0, 0, 0], ["Nb", "2b", 0.5, 0, 0], ["Mo", "4c", 0.2497, 0, 0.2905], ["B", "2a", 0, 0, 0.7068], ["B", "2b", 0.5, 0, 0.7059], ["B", "4c", 0.2492, 0, 0.5883]], "relaxed_in": "r²SCAN", "starting_structure": "a calculated one, made by putting other elements into a structure from the Materials Project or the Crystallography Open Database and relaxing it with the learned potential PET-OMat"}, "ground_state": {"method": "r²SCAN", "program": "our DFT code", "energy_above_hull_meV_per_atom": 0, "magnetic_order": "none"}, "notes_on_the_results": {"notes": ["Within 1.5 eV of the Fermi level the density of states, per eV and atom and averaged over about 0.1 eV, is highest (0.63) at the upper end of that range. Within 1.5 eV of the Fermi level it is lowest (0.14) at −1.10 eV."]}, "run_times": {"this_property": ["Our DFT code, r²SCAN single point with density of states (8 atoms, 864 k-points, 5,324-point k-mesh for the density of states): 27 s on 16 vCPUs (AMD EPYC)."]}}